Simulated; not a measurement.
{"formula": "LaYCo2Si4", "space_group": "Amm2", "property": "magnetic moments under pressure", "method": {"name": "r²SCAN, from cells of slightly less and more volume with the shape and atoms relaxed, at 0 K", "program": "dft", "known_error": "In our tests of r²SCAN on three strongly magnetic metals, the net moment's fall with pressure was within 12% of the measured one in two of them, but three times too small in YFe₂, and in 29 crystals whose d ln m/d ln V was 1 or more, another meta-GGA found no magnetic order in half, and typically differed by a factor of two in the rest."}, "notes": ["The remaining notes are on the crystal's structure and ground state.", "r²SCAN puts the magnetic metals Cr, Fe and Co too low in energy beside many of their compounds, so one that has been made can seem unstable, most of all where that element is among its competing phases."], "caution": "The crystal's structure or ground state is in some doubt; see the notes after the results.", "values": {"log_moment_slope_with_log_volume": 17.7, "hydrostatic_bulk_modulus_GPa": 117}, "structure": {"cell": {"a": 4.024, "b": 4.126, "c": 16.39}, "sites": [["La", "2a", 0, 0, 0], ["Y", "2b", 0.5, 0, 0.2169], ["Co", "2a", 0, 0, 0.7878], ["Co", "2b", 0.5, 0, 0.4271], ["Si", "2a", 0, 0, 0.3545], ["Si", "2a", 0, 0, 0.6537], ["Si", "2b", 0.5, 0, 0.5681], ["Si", "2b", 0.5, 0, 0.8543]], "relaxed_in": "r²SCAN", "starting_structure": "a calculated one from the Open Quantum Materials Database"}, "ground_state": {"method": "r²SCAN", "program": "dft", "energy_above_hull_meV_per_atom": 32, "magnetic_order": "antiferromagnetic", "kind_of_order_is_decided_in_this_method": false}, "notes_on_the_results": {"notes": ["With 2% less and more volume (steps of 0.02 in ln V), and the shape and atoms relaxed, in the same magnetic order, the pressure changes by +2.44 and −2.23 GPa, which is a bulk modulus of 117 GPa. Each 1% of volume changes a by 0.27%, b by 0.40% and c by 0.33%.", "The integral of the spin density's size, which is 0.11 μB per atom, changes by −41.81% when squeezed and by +29.06% when stretched, so d ln m/d ln V is 17.72.", "The remaining notes are on the crystal's structure and ground state.", "The magnetic order is undecided, since the lowest states are too close to rank with confidence. DFT often gives a metal weak moments that the real one lacks, so this one's may not be real."]}, "run_times": {"this_property": ["r²SCAN relaxation in a fixed cell, 8 runs (16 atoms, 360 k-points, spin-polarised): from 2.1 min (3 steps) to 3.5 min (2 steps) on 16 vCPUs (AMD EPYC), summing to 25 min."]}}